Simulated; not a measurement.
{"formula": "CaNi2F6", "space_group": "P-31m", "property": "lattice thermal conductivity", "of": {"temperature_K": 300}, "method": {"name": "the phonons' Boltzmann equation with three-phonon, four-phonon and isotope scattering but none by spins, and wave-like tunnelling between branches, on forces from r²SCAN+U", "program": "The DFT code, phono3py 4.13 and FourPhonon 1.3, with our own scripts for the force constants", "known_error": "In our test of r²SCAN near 300 K on 44 crystals that are bonded in three dimensions, it lay typically 13% above single crystals' measured values and 50% above polycrystals', and one in ten was off by a factor of 2. None of those was a metal or a magnet, or held hydrogen."}, "notes": ["The crystal is taken as perfectly ordered, and any mixing of its elements on one kind of site, as in a solid solution, would usually lower the conductivity, and greatly if their masses differ widely.", "The conductivity is a mean over directions, for the perfect lattice as it is at 0 K, whether or not that survives to this temperature.", "The force constants were fitted to the forces in 100 randomly displaced supercells, with Born charges found by perturbation theory with PBEsol+U, on the crystal as relaxed in that, with a U of 6.2 eV on Ni.", "The forces are those of the ferromagnetic state that was calculated, at 0 K. Heat that the spins carry is left out, and so is their scattering of phonons. That scattering would lower the lattice's part, above all where the spins are disordered. In our test at 300 K, MnF₂, MnO and MnTe, and NiO and Fe₂O₃ with a U, came out at 0.7 to 1.4 times their measured conductivities, but Cr₂O₃ at 3.4 times.", "The strongest bonds set the cubic forces' share, which says little of a loosely held atom.", "The carriers' medians are weighted by the heat that each mode carries, and that of the free path needn't be the product of the other two. These medians follow whichever modes still carry the heat, so more scattering can raise them.", "Branches are counted from the lowest at each wavevector.", "The phonons' mesh has 1,331 wavevectors, and a listed mode's share of the heat is that of all its equivalent wavevectors together. The modes nearest Γ also stand for the longer waves that the mesh misses, so their shares, and those of the lowest frequencies, depend on the mesh.", "Tunnelling between branches is in the conductivity, and is left out of the shares of the heat and of the medians.", "The heat capacity and the diffusivity too are the vibrations' alone.", "Wavevectors q are in the reciprocal axes of the conventional cell.", "The remaining notes are on the crystal's structure and ground state.", "In our tests on five chlorides and bromides, the gap in r²SCAN with a U was up to 1.5 eV too narrow. We have tested no fluoride, whose gap may be several eV too narrow.", "r²SCAN+U can choose the wrong magnetic order, or give one to a crystal that really has none."], "caution": "The crystal's structure or ground state is in some doubt; see the notes after the results.", "values": {"conductivity_W_per_m_K": 7.8, "conductivity_by_axis_W_per_m_K": {"a": 8.8, "b": 8.8, "c": 5.8}, "isotopically_pure_conductivity_W_per_m_K": 7.9, "conductivity_in_100_nm_grains_W_per_m_K": 5.6, "conductivity_by_axis_within_one_100_nm_grain_W_per_m_K": {"a": 6.4, "b": 6.4, "c": 4.1}, "frequency_below_which_heat_is_carried_in_100_nm_grains_cm-1": {"50%": 103, "90%": 227}, "percent_of_heat_by_the_lowest_three_branches_in_100_nm_grains": 57, "lattice_thermal_diffusivity_mm2_per_s": 2.8, "isochoric_heat_capacity_MJ_per_m3_K": 2.78, "heat_carriers": {"median_free_path_nm": 20, "median_speed_km_per_s": 2.6, "median_lifetime_ps": 6.5, "percent_of_heat_capacity_that_carries_half_the_heat": 1.8}, "frequency_below_which_heat_is_carried_cm-1": {"50%": 74, "90%": 205}, "percent_of_heat_by_frequency_cm-1": {"0 to 50": 33, "50 to 100": 29, "100 to 150": 18, "150 to 200": 10, "200 to 250": 5, "250 to 300": 3, "over 300": 2}, "percent_of_heat_by_branch": {"1": 23, "2": 21, "3": 25, "4": 7, "5": 4, "6": 2, "7 to 27": 20}, "modes_that_carry_the_most_heat": [{"branch": 3, "at": "q = (1/11, 0, 0)", "equivalent_wavevectors": 6, "frequency_cm-1": 40, "speed_km_per_s": 5.8, "lifetime_ps": 44, "percent_of_heat": 6.1}, {"branch": 1, "at": "q = (1/11, 0, 1/11)", "equivalent_wavevectors": 12, "frequency_cm-1": 22, "speed_km_per_s": 2.6, "lifetime_ps": 91, "percent_of_heat": 4.3}, {"branch": 2, "at": "q = (1/11, 0, 1/11)", "equivalent_wavevectors": 12, "frequency_cm-1": 28, "speed_km_per_s": 3.5, "lifetime_ps": 35, "percent_of_heat": 2.9}, {"branch": 3, "at": "q = (1/11, 0, 1/11)", "equivalent_wavevectors": 12, "frequency_cm-1": 53, "speed_km_per_s": 5.5, "lifetime_ps": 14, "percent_of_heat": 2.9}, {"branch": 1, "at": "q = (1/11, 0, 0)", "equivalent_wavevectors": 6, "frequency_cm-1": 18, "speed_km_per_s": 2.6, "lifetime_ps": 95, "percent_of_heat": 2.6}, {"branch": 2, "at": "q = (1/11, 0, 0)", "equivalent_wavevectors": 6, "frequency_cm-1": 24, "speed_km_per_s": 3.5, "lifetime_ps": 46, "percent_of_heat": 2.3}, {"branch": 3, "at": "q = (0, 0, 1/11)", "equivalent_wavevectors": 2, "frequency_cm-1": 30, "speed_km_per_s": 4.8, "lifetime_ps": 56, "percent_of_heat": 1.7}, {"branch": 3, "at": "q = (1/11, 1/11, 0)", "equivalent_wavevectors": 6, "frequency_cm-1": 69, "speed_km_per_s": 5.8, "lifetime_ps": 14, "percent_of_heat": 1.4}], "heat_capacity_weighted_anharmonic_linewidth_percent_of_frequency": 1.7, "cubic_forces_at_classical_thermal_displacements_percent_of_harmonic": 21, "four_phonon_percent_of_heat_carrying_phonons_scattering": 8, "tunnelling_percent_of_conductivity": 5}, "structure": {"cell": {"a": 5.188, "c": 4.902}, "sites": [["Ca", "1a", 0, 0, 0], ["Ni", "2d", "1/3", "2/3", 0.5], ["F", "6k", 0.3525, 0, 0.2765]], "relaxed_in": "r²SCAN+U (U = 2.4 eV on Ni)", "starting_structure": "a calculated one from the Alexandria database"}, "ground_state": {"method": "r²SCAN+U", "program": "dft", "energy_above_hull_meV_per_atom": 15, "magnetic_order": "ferromagnetic", "kind_of_order_is_decided_in_this_method": false}, "notes_on_the_results": {"notes": ["The conductivity would be 8% higher without four-phonon scattering, and unchanged in the relaxation-time approximation.", "Our own correction for the longest sound waves, which phono3py's mesh samples poorly, gives 10% of the conductivity.", "The grains' walls are taken to scatter every phonon. The conductivity in grains includes 0.39 W/(m K) of tunnelling, which was calculated again with the walls' scattering added to the modes' widths. The values by axis within one grain include tunnelling.", "Tunnelling isn't calculated again for the mean values without four-phonon scattering and with one isotope of each element, but is held at 0.38 W/(m K).", "By the fitted force constants, the lowest optical mode at Γ is 136 cm⁻¹, with 75% of its kinetic energy on F and 25% on Ca; and the lowest mode of the waves that double the cell, at L, is 65 cm⁻¹, moving the atoms mostly perpendicular to c, with 41% of its kinetic energy on Ni, 35% on F and 24% on Ca. A mode can be low because its atoms are heavy, so these shares needn't show which atom is held most loosely.", "A separate calculation of its harmonic spectrum, by frozen waves, found no imaginary mode at its own wavevectors.", "The remaining notes are on the crystal's structure and ground state.", "The magnetic order is undecided, since the lowest states are too close to rank with confidence.", "The gap depends on the order: in r²SCAN+U and on the same k-points, another state, with opposed spins and no net moment, has a gap that is 0.09 eV wider."]}, "run_times": {"this_property": ["Drawing of randomly displaced supercells: 2 s on 4 vCPUs (AMD EPYC).", "r²SCAN+U single point, 70 runs (spin-polarised): from 11 s (36 atoms, 9 k-points) to 25 s (45 atoms, 16 k-points) on 16 vCPUs (AMD EPYC), summing to 18 min.", "r²SCAN+U single point, 34 runs (spin-polarised): from 15 s (27 atoms, 9 k-points) to 37 s (36 atoms, 2×2×2 k-mesh) on 4 vCPUs (AMD EPYC), summing to 14 min.", "PBEsol+U single point, 2 runs (9 atoms, spin-polarised): 7 s (96 k-points) and 15 s (392 k-points) on 4 vCPUs (AMD EPYC).", "PBEsol+U relaxation (9 atoms, 96 k-points, spin-polarised, 4 steps): 10 s on 4 vCPUs (AMD EPYC).", "PBEsol+U single point with band energies, 3 runs (9 atoms, 392 k-points, spin-polarised): from 15 s (bands at 12 k-points) to 21 s (bands at 84 k-points) on 4 vCPUs (AMD EPYC), summing to 54 s.", "PBEsol+U DFPT permittivity and Born charges with their ground state (9 atoms, 96 k-points, further k-points of its own for the field's response, spin-polarised): 37 s on 4 vCPUs (AMD EPYC).", "phono3py and FourPhonon, phonon Boltzmann transport with three-phonon scattering and randomly sampled four-phonon processes, after a fit of force constants to given forces (9 atoms, 1,331 three-phonon q-points): 5.3 min on 16 vCPUs (AMD EPYC).", "Together these used 7.2 vCPU-hours."]}}